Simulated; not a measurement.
{"formula": "FrAmI3", "space_group": "Cmcm", "property": "refractive index and optical absorption", "method": {"name": "r²SCAN+rVV10 by independent particles, moved to HSE06's gap, without excitons, local fields, phonons or spin–orbit coupling", "program": "dft", "known_error": "In our test on PbTe, whose gap spin–orbit coupling nearly closes, this method falsely made it a solar cell of 28% efficiency."}, "notes": ["Spin–orbit coupling, which is left out, may change the gap and this spectrum.", "The onsets share the error of HSE06's gap. We have no test on such magnets, and in our tests on four magnetic dioxides of actinides HSE06 missed the measured gap by 0.3 eV on average.", "Coordinates of k are in the reciprocal axes of the conventional cell.", "The remaining notes are on the crystal's structure and ground state.", "Nearly all the compounds of Am and Fr from which the hull is built are copies of like elements' compounds, so a missing competing phase is likelier than usual.", "A partly filled 5f shell has several states in r²SCAN, and a calculation can end in one that is up to 0.1 eV per atom above the lowest, with another gap and another ranking of the magnetic orders. In our tests against measurement, r²SCAN bound trivalent americium too weakly, by about 0.8 eV for each Am atom, and tetravalent by 0.4. So it can make americium divalent where it really isn't.", "The ground state's moments on americium are the spins alone, without the orbital moments that spin–orbit coupling brings. In trivalent americium, the usual kind, the orbital moment cancels the spin, so americium may really have no moment.", "r²SCAN puts the filled 5f levels of americium too high and the empty ones too low, so the real gap may be much wider than r²SCAN's, as it was by 1.5 to 2 eV in our tests of three dioxides.", "The ground state's two gaps alone don't show whether spin–orbit coupling has inverted the bands.", "With spin–orbit coupling a gap in r²SCAN+rVV10 is usually too narrow, unless the bands are inverted, so it needn't be nearer the real one than the gap without.", "r²SCAN+rVV10 can choose the wrong magnetic order, or give one to a crystal that really has none."], "caution": "Some of these results are doubtful; see the notes after them.", "values": {"refractive_index_at_long_wavelengths": 1.98, "electronic_permittivity": 3.93, "refractive_index_at_589_nm": 2.19, "refractive_index_at_589_nm_by_polarisation": {"along a": 2.39, "along b": 2.04, "along c": 2.11}, "birefringence_at_long_wavelengths": 0.083, "birefringence_at_589_nm": 0.352, "abbe_number": null, "onset_of_direct_absorption_at_1_per_μm_eV": 2.16, "onset_above_band_gap_eV": 0.07, "onset_of_direct_absorption_at_10_per_μm_eV": 3.23, "direct_absorption_at_589_nm_per_μm": 0, "efficiency_of_an_ideal_solar_cell_0.5_μm_thick_by_direct_absorption_percent": 18.5}, "structure": {"cell": {"a": 4.72, "b": 15.635, "c": 12.47}, "sites": [["Fr", "4c", 0, 0.252, 0.25], ["Am", "4a", 0, 0, 0], ["I", "4c", 0, 0.9529, 0.25], ["I", "8f", 0, 0.3619, 0.5406]], "relaxed_in": "r²SCAN+rVV10", "starting_structure": "a guess, made by putting other elements into another crystal's structure, with its cell estimated from like compounds, by learned potentials and a fit to DFT's volumes"}, "ground_state": {"method": "r²SCAN+rVV10", "program": "dft", "energy_above_hull_meV_per_atom": 4, "magnetic_order": "ferromagnetic", "kind_of_order_is_decided_in_this_method": false}, "notes_on_the_results": {"notes": ["Spin–orbit coupling takes much of r²SCAN+rVV10's gap, so this spectrum, which lacks it, may be far from the real one.", "Every transition is moved up by 1.24 eV, which makes the least direct gap 2.13 eV, as in HSE06. The band gap in HSE06 is 2.10 eV, and without phonons nothing is absorbed between the two.", "The transition across r²SCAN+rVV10's least direct gap, at the zone-boundary point k = (0, 1, 0), is weak: its Kane energy 2|p|²/m is 0.34 eV, as a mean over polarisations (1.0 along a, 0.00 along b and 0.00 along c). That is summed over the 2 transitions within about 0.03 eV of the lowest. No transition at that point up to 3.0 eV higher has a mean Kane energy of 1 eV.", "Some polarisation reaches 1 per μm at 2.14 eV, and at 2.68 eV all of them do, a spread of 0.54 eV. By axis, it is first reached at 2.14 eV along a, 2.31 eV along b and 2.68 eV along c.", "Up to 9 eV, the mean ε₂, smoothed by 0.1 eV, has peaks of 1.1 at 2.5 eV, 1.6 at 3.4 eV and 6.1 at 8.1 eV.", "The mean index doesn't rise from 656 nm to 486, where it is 2.10 and 2.07, so it has no Abbe number.", "Sunlight (AM1.5G) offers 12.6 mA/cm² above the band gap of 2.10 eV, of which a film 500 nm thick on a mirror, with no reflection at its front, absorbs 11.2. With only the radiative loss of a perfect absorber with that gap, a film's efficiency would be 18.5%. That is as uncertain as the absorption near the edge.", "The shift exceeds the gap that it corrects, so the strength of the absorption near the edge is uncertain. Where that absorption is strong, the index is uncertain too, even at long wavelengths. In a magnet one shift for all transitions is crude, and those within an ion's own shell, which colour many such crystals, are missing. With Am, spin–orbit coupling could lower the edge by anything from almost nothing to about 1.2 eV, and no value from this spectrum is corrected for that. If p, d or f levels of Am and I form a band edge, spin–orbit coupling mixes them, which can brighten a weak or forbidden transition, though not one that parity forbids, and can shrink the spread between polarisations. r²SCAN+rVV10 misplaces the f levels of Am, so the transitions from or to them are unreliable.", "The remaining notes are on the crystal's structure and ground state.", "The magnetic order is undecided, since the lowest states are too close to rank with confidence.", "The gap depends on the order: in r²SCAN+rVV10 and on the same k-points, another state, with opposed spins and no net moment, has a gap that is 0.14 eV wider."]}, "run_times": {"this_property": ["HSE06 single point with band energies (10 atoms, 12 k-points, bands at 4 k-points, spin-polarised): 3.1 min on 32 vCPUs (Intel Xeon).", "PBEsol+U single point (10 atoms, 6 k-points, spin-polarised): 17 s on 4 vCPUs (Intel Xeon).", "HSE06 single point (10 atoms, 12 k-points, spin-polarised): 2.9 min on 16 vCPUs (Intel Xeon).", "r²SCAN+rVV10 single point with independent-particle optics, 2 runs (10 atoms, 96 k-points, spin-polarised): 2.8 min (1 k-point for the optics, 44 empty bands) and 14 min (100 empty bands, k·p interpolation between the k-points) on 16 vCPUs (Intel Xeon).", "Together these used 6.9 vCPU-hours."]}}